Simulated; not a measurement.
{"formula": "HfRh", "space_group": "Pnma", "property": "optical response and colour of a metal", "method": {"name": "r²SCAN", "program": "dft", "known_error": "In our tests on 21 metals, its reflectance near 633 nm missed the measured one by 4 percentage points in the median, but by 19 to 28 in copper, TiN and AuAl₂, and in an earlier test by 38 in VN."}, "notes": ["The spectrum is that of independent particles, without local fields or spin–orbit coupling. The free electrons' damping isn't calculated, but taken as 0.1 eV. The transitions between bands are smeared by 0.1 eV, and their lifetimes, which would smooth peaks and dips, are left out.", "A reflectance is a flat surface's at normal incidence, and the colour is that of its mirror reflection in daylight. They and ε are means over polarisations. The film is free-standing and has that mean ε, and the sunlight is AM1.5G. The sphere is far smaller than the wavelength, and a value for a range is a mean over photon energy.", "The lowest plasmon is taken as the first energy at which ε₁ rises through zero with an ε₂ under 2, or under 5 if that zero is sharp. The strongest peak of energy loss can lie far higher. Over 8 eV ε₁ often grazes zero, so the plasmon can be many eV wide, and another zero could have counted. Its energy hasn't been tested against measurement."], "structure": {"cell": {"a": 6.055, "b": 4.461, "c": 5.225}, "sites": [["Hf", "4c", 0.1767, 0.25, 0.1427], ["Rh", "4c", 0.0463, 0.25, 0.6703]], "relaxed_in": "r²SCAN", "starting_structure": "a calculated one from the Alexandria database"}, "values": {"unscreened_plasma_energy_of_free_electrons_eV": 3.24, "least_unscreened_plasma_energy_over_polarisations_eV": 2.63, "polarisation_of_plasmon_and_onset": "along b", "lowest_plasmon_eV": 13.99, "interband_onset_eV": null, "reflectance_percent": {"450 nm": 49, "550 nm": 47, "633 nm": 49, "650 nm": 50}, "permittivity_at_633_nm": {"ε1": 4.9, "ε2": 19}, "interband_ε2": {"0.5 eV": 68, "0.75 eV": 58, "1 eV": 37, "1.25 eV": 26, "1.5 eV": 21, "2 eV": 18, "3 eV": 18, "5 eV": 13}, "colour_CIELAB": {"L*": 75, "a*": 2, "b*": -1, "C*": 2}, "sunlight_absorbed_by_an_opaque_piece_percent": 46, "daylight_through_a_10_nm_film_percent": 25, "width_of_hyperbolic_range_eV": 0.0, "absorption_of_a_small_sphere_in_water_um2_per_um3": {"400 to 700 nm": 12, "700 to 1350 nm": 5.6}, "mean_interband_ε2_from_800_to_2500_nm": 40}, "ground_state": {"method": "r²SCAN", "program": "dft", "energy_above_hull_meV_per_atom": 29, "magnetic_order": "none"}, "notes_on_the_results": {"notes": ["The free electrons' plasma energy is 3.24 eV (3.1 along a, 3.8 along b and 2.6 along c). The plasmon is given for light polarised along b, where the crystal conducts best. That polarisation's ε₁ first rises through zero at 1.30 eV, but with an ε₂ of 17 that is too damped to count as a plasmon. The lowest zero that is sharp, or has little loss, is the plasmon at 13.99 eV.", "Up to 8 eV, the mean ε₂ of the transitions between bands has a local peak of 67 at 0.5 eV. For light polarised along b, the ε₂ of the transitions between bands is already over 1 at 0.3 eV, the lowest energy that is looked at, so no onset is given. A clear window, in which it stays under 1 just above the plasmon, is looked for only where the plasmon lies under 5 eV.", "At 633 nm, depending on the polarisation, it reflects 52% along a, 43% along b and 53% along c, a contrast of 10 points.", "The absorption of a small sphere of it in water has no strong, clear peak between 0.5 and 5 eV, but rises to 40 μm² per μm³ by 5 eV. The sphere's plasmon needs ε₁ near −3.5 and a small ε₂.", "From 0.3 eV, the lowest energy that is looked at, to 0.95 eV, ε₁ is negative for one polarisation and positive for another, and that is the widest of several such stretches. But to count as hyperbolic it has to be larger in size than ε₂ in both, and no such range is 0.05 eV wide. Within that stretch it comes nearest at 0.45 eV, where ε is 26 + 94i along a, −30 + 76i along b and 26 + 64i along c.", "The remaining notes are on the crystal's structure and ground state.", "The crystal lies 29 meV per atom above another structure of this formula, one built by analogy with a form of ZrRh, in space group Cmcm."]}, "run_times": {"this_property": ["r²SCAN single point with independent-particle optics (8 atoms, 420 k-points, 210-point k-mesh for the optics, 170 bands, k·p interpolation between the k-points): 2.3 min on 4 vCPUs (Intel Xeon)."]}}